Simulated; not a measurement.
{"material": "amorphous Si₉₂Al₈ oxynitride with 74% N", "family": "silicate glasses and oxynitrides", "design": {"base": "Si", "second": "Al", "second_percent": 8, "third": null, "third_percent": 0, "fourth": null, "fourth_percent": 0, "nitrogen": 74}, "nominal_atomic_percent": {"Al": 3.29, "N": 43.56, "O": 15.3, "Si": 37.85}, "method": "One cell of this glass, which learned potentials quenched from the melt and DFT then relaxed. One cell's values scatter about the glass's. Springs kept the hot anions from pairing. So fast a quench leaves more disorder than a real glass has, and the composition may really crystallise or unmix. VASP then calculated the cells in r²SCAN+rVV10 at one k-point, without spin. A cell counts as relaxed if no force is over 0.15 eV/Å. A learned potential proposes how the ions follow a strain or a field, and directions in which it slides are pinned. That can leave one cell's modulus a fifth too high. The moduli are Voigt's averages, an upper bound. Neighbours are counted within 1.32 times the cation's usual distance to its three nearest anions, and their means are over the cations. The mean bond length averages each kind of bond's median. The formation energy is from the elements' crystals and molecules, whose runs had their own cutoff and k-meshes, with no correction. The electrons' responses are plain r²SCAN's. The spectrum is of independent electrons on a finer mesh, with the empty bands raised by HSE06's shift. Tauc's line is fitted where α is 30,000 to 200,000 per cm, and no gap is given where it ends well below the cells' lowest transitions. The index is at 633 nm, from ε∞ in a finite field, with that spectrum's dispersion.", "check_against_measurements": {"summary": "Against measurements on dense films and bulk glasses of oxides and oxynitrides, this method's mean error, and its root-mean-square error in a change, were: density 1% low and 5% (45 cases); Young's modulus 18% low and 21% (29 cases); index 1% high and 3% (34 cases); dielectric constant κ 3% low and 37% (76 cases); Tauc gap 13% low and 23% (31 cases, and 1 with no value). Over amorphous materials of all sorts, they were 1% high and 2% for 50 bond lengths, and 1% high and 13% for 53 coordination numbers. No formation energy or thermal conductivity was compared.", "properties": {"density": {"bar": "met", "least_change_taken_as_resolved": "12%"}, "Young's modulus": {"bar": "missed, with an error in a change of 21% (23% among films), against a bar of 11% and 64% for predicting no change", "least_change_taken_as_resolved": "26%"}, "refractive index": {"bar": "missed, with an error in a change of 4.1% among films, against a bar of 3.5% and 19% for predicting no change", "least_change_taken_as_resolved": "7%"}, "dielectric constant κ": {"bar": "missed, with an error in a change of 37% (45% among films), against a bar of 15% and 90% for predicting no change", "least_change_taken_as_resolved": "45%"}, "Tauc gap": {"bar": "missed, with an error in a change of 23%, against a bar of 9% and 39% for predicting no change", "least_change_taken_as_resolved": "26%"}, "mean bond length": {"bar": "missed, with an error in a change of 2.7% among films, against a bar of 2% and 22% for predicting no change", "least_change_taken_as_resolved": "4%"}, "mean coordination number": {"bar": "missed, with an error in a change of 13% (15% among films), against a bar of 10% and 69% for predicting no change", "least_change_taken_as_resolved": "17%"}}}, "atoms_in_the_cell": {"Al": 4, "N": 44, "O": 16, "Si": 38}, "density_g_per_cm3": 2.996, "youngs_modulus_gpa": 228.099, "mean_coordination": 4.024, "mean_bond_length_angstrom": 1.73, "formation_energy_ev_per_atom": -1.539, "static_dielectric_constant": 7.729, "refractive_index": 1.933, "tauc_gap_ev": 4.687, "bulk_modulus_gpa": 154.349, "shear_modulus_gpa": 90.97, "electronic_dielectric_constant": 3.635, "hse06_gap_between_levels_at_gamma_ev": 3.6, "failures": [], "structure_from_the_learned_potential": {"cubic_cell_side_angstrom": 10.439, "positions_angstrom": {"Al": [[0.05, 4.044, 3.511], [1.941, 8.269, 8.436], [0.006, 6.633, 1.825], [6.502, 9.485, 5.942]], "N": [[6.174, 5.105, 7.228], [4.243, 7.515, 0.402], [5.917, 2.379, 7.066], [5.662, 0.807, 2.985], [2.153, 9.501, 1.43], [7.284, 1.077, 0.51], [9.628, 4.585, 8.155], [2.505, 4.943, 6.96], [2.369, 5.387, 4.526], [7.074, 7.889, 6.618], [7.511, 0.558, 5.508], [3.294, 1.53, 7.935], [1.817, 5.902, 1.623], [4.513, 6.071, 2.819], [3.353, 9.391, 9.177], [1.582, 4.132, 9.671], [10.201, 0.674, 1.164], [8.471, 9.335, 10.425], [9.476, 2.876, 10.231], [5.255, 10.12, 7.163], [0.156, 3.979, 5.382], [8.981, 6.076, 5.93], [4.65, 6.566, 5.552], [5.159, 3.95, 4.765], [8.346, 10.288, 2.947], [7.928, 1.094, 8.427], [9.228, 2.968, 2.729], [4.35, 4.967, 9.324], [7.13, 5.451, 3.935], [9.314, 6.485, 0.277], [8.014, 3.322, 6.253], [0.566, 9.402, 4.193], [7.184, 5.737, 9.589], [1.103, 3.254, 1.916], [6.985, 2.635, 3.635], [0.619, 8.884, 9.664], [9.169, 7.327, 8.38], [9.718, 5.683, 3.175], [1.962, 7.831, 6.517], [4.749, 8.936, 2.151], [3.089, 10.325, 3.896], [4.367, 0.576, 0.337], [2.116, 2.328, 5.564], [4.862, 7.429, 8.119]], "O": [[2.433, 7.727, 3.429], [1.324, 10.408, 6.742], [5.332, 2.911, 1.655], [10.053, 8.35, 2.057], [6.763, 7.107, 1.552], [6.113, 9.35, 9.47], [4.481, 1.306, 5.327], [7.535, 4.549, 1.48], [1.747, 0.954, 9.98], [8.514, 7.94, 4.149], [6.637, 3.252, 9.477], [2.502, 6.591, 9.037], [0.617, 2.324, 7.865], [3.562, 2.53, 3.311], [5.61, 9.06, 4.555], [9.75, 8.784, 6.368]], "Si": [[7.824, 3.948, 2.981], [7.385, 10.297, 9.53], [2.716, 4.93, 8.623], [1.821, 4.081, 5.599], [4.16, 6.673, 9.448], [0.85, 9.053, 5.887], [10.119, 2.404, 1.416], [7.621, 5.987, 0.779], [1.979, 9.271, 3.15], [7.312, 0.963, 3.836], [9.547, 8.153, 9.813], [1.675, 4.4, 0.915], [9.48, 9.033, 3.443], [5.239, 2.727, 3.387], [0.113, 3.397, 8.978], [3.777, 9.235, 0.743], [6.039, 4.656, 8.886], [9.321, 4.452, 6.392], [7.901, 2.293, 9.744], [0.996, 10.173, 0.364], [7.514, 1.728, 6.782], [5.571, 1.346, 1.277], [2.902, 6.411, 5.911], [2.778, 6.188, 3.051], [8.626, 0.028, 1.282], [8.845, 5.828, 9.061], [8.737, 7.556, 6.757], [6.269, 3.771, 6.133], [5.374, 5.57, 4.252], [3.116, 1.503, 4.464], [4.904, 9.098, 8.4], [8.58, 6.307, 4.265], [1.772, 1.51, 7.045], [5.162, 7.331, 1.823], [4.7, 1.244, 6.93], [4.747, 9.872, 3.522], [3.259, 0.696, 9.449], [5.792, 6.763, 6.836]]}}, "structure_relaxed_by_dft": {"cubic_cell_side_angstrom": 10.43, "positions_angstrom": {"Al": [[0.038, 4.01, 3.49], [1.926, 8.269, 8.432], [0.009, 6.62, 1.825], [6.501, 9.48, 5.936]], "N": [[6.174, 5.107, 7.219], [4.252, 7.506, 0.388], [5.922, 2.376, 7.055], [5.654, 0.81, 2.971], [2.147, 9.491, 1.426], [7.279, 1.073, 0.515], [9.63, 4.579, 8.147], [2.493, 4.947, 6.949], [2.382, 5.383, 4.522], [7.071, 7.884, 6.618], [7.519, 0.553, 5.509], [3.293, 1.541, 7.925], [1.81, 5.904, 1.626], [4.51, 6.066, 2.805], [3.348, 9.391, 9.175], [1.581, 4.117, 9.668], [10.195, 0.664, 1.171], [8.466, 9.321, 10.423], [9.47, 2.876, 10.231], [5.241, 10.111, 7.149], [0.162, 3.969, 5.358], [8.983, 6.07, 5.926], [4.646, 6.572, 5.544], [5.157, 3.954, 4.756], [8.33, 10.278, 2.95], [7.93, 1.094, 8.426], [9.197, 2.931, 2.727], [4.341, 4.95, 9.307], [7.125, 5.452, 3.935], [9.308, 6.473, 0.277], [8.02, 3.32, 6.25], [0.565, 9.404, 4.189], [7.175, 5.721, 9.586], [1.089, 3.262, 1.927], [6.965, 2.64, 3.648], [0.612, 8.881, 9.652], [9.158, 7.321, 8.374], [9.699, 5.655, 3.166], [1.963, 7.833, 6.519], [4.732, 8.927, 2.145], [3.086, 10.313, 3.898], [4.374, 0.591, 0.328], [2.111, 2.322, 5.564], [4.853, 7.423, 8.108]], "O": [[2.43, 7.721, 3.449], [1.32, 10.401, 6.753], [5.319, 2.929, 1.653], [10.044, 8.335, 2.061], [6.765, 7.104, 1.556], [6.117, 9.339, 9.447], [4.481, 1.312, 5.315], [7.527, 4.54, 1.478], [1.744, 0.959, 9.969], [8.512, 7.937, 4.151], [6.621, 3.234, 9.471], [2.49, 6.589, 9.026], [0.608, 2.326, 7.854], [3.547, 2.533, 3.309], [5.618, 9.059, 4.544], [9.744, 8.783, 6.366]], "Si": [[7.81, 3.943, 2.982], [7.389, 10.283, 9.524], [2.701, 4.923, 8.613], [1.825, 4.081, 5.587], [4.155, 6.657, 9.432], [0.854, 9.054, 5.882], [10.106, 2.392, 1.421], [7.619, 5.981, 0.78], [1.978, 9.262, 3.142], [7.298, 0.967, 3.839], [9.539, 8.138, 9.811], [1.692, 4.394, 0.922], [9.471, 9.033, 3.444], [5.222, 2.74, 3.391], [0.115, 3.394, 8.98], [3.768, 9.221, 0.729], [6.033, 4.644, 8.872], [9.33, 4.444, 6.383], [7.897, 2.289, 9.742], [0.99, 10.165, 0.359], [7.522, 1.727, 6.779], [5.567, 1.36, 1.277], [2.903, 6.42, 5.901], [2.777, 6.186, 3.047], [8.619, 0.018, 1.29], [8.832, 5.816, 9.048], [8.732, 7.55, 6.749], [6.274, 3.773, 6.121], [5.366, 5.574, 4.244], [3.107, 1.499, 4.462], [4.896, 9.091, 8.39], [8.578, 6.302, 4.262], [1.768, 1.514, 7.043], [5.159, 7.327, 1.812], [4.699, 1.248, 6.92], [4.742, 9.864, 3.514], [3.259, 0.713, 9.444], [5.786, 6.761, 6.829]]}}, "run_times": ["melt and quench on the learned potential PET-MAD-S 1.6 (with VASP's single points, to correct its pressure), 6 runs (100 to 102 atoms): 3,693 to 6,710 s each on 4 vCPUs (AMD EPYC, Intel Xeon).", "r²SCAN+rVV10 relaxation in VASP, 6 runs (100 to 102 atoms): 167 to 1,469 s each on 16 vCPUs (AMD EPYC, Intel Xeon).", "r²SCAN response to a field in VASP, 4 runs (100 to 102 atoms): 747 to 1,206 s each on 16 vCPUs (AMD EPYC, Intel Xeon).", "r²SCAN+rVV10 force constants in VASP, 4 runs (100 to 102 atoms): 469 to 713 s each on 16 vCPUs (AMD EPYC).", "r²SCAN+rVV10 elastic constants in VASP, 6 runs (100 to 102 atoms): 567 to 947 s each on 16 vCPUs (AMD EPYC, Intel Xeon).", "HSE06 levels in VASP, 4 runs (100 to 102 atoms): 85 to 125 s each on 16 vCPUs (AMD EPYC, Intel Xeon).", "r²SCAN optical spectrum in VASP, 4 runs (100 to 102 atoms): 426 to 528 s each on 16 vCPUs (AMD EPYC, Intel Xeon)."]}